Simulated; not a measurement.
{"formula": "Co2HfGa", "space_group": "Fm-3m", "property": "surface energy and work function", "of": {"face": "(1 1 1)", "terminations": ["Hf, with Co at 0.87 Å beneath it as cut", "Co, with Ga at 0.87 Å beneath it as cut"]}, "method": {"name": "r²SCAN on a slab", "program": "dft", "known_error": "In our r²SCAN tests on four faces of Fe and Ni, work functions were 0.25 to 1.0 eV too low, and Fe's mean surface energy matched measurement; other magnets' are untested."}, "notes": ["The slab was started in the crystal's magnetic order, and no other was tried at the face.", "The surface stress is rough: in our test on one face of a metal, it went from 0.8 to 1.9 N/m with the mesh and the thickness.", "The moments are sizes, for each element's outermost atoms, however deep those lie. Each is within a sphere whose radius is about 0.4 of its atom's shortest bond, so a change in that bond at the face changes the value by that alone.", "The slab's two sides differ, so its energy and stress are their means, and any pair of numbers is in the order of the terminations.", "The slab is bare and stoichiometric. A learned potential (PET-OMat) chose its cut and starting positions, from which r²SCAN relaxed it, with its middle held. A reconstruction may have been missed, and no other thickness was tried.", "The values leave out spin–orbit coupling.", "The remaining notes are on the crystal's structure and ground state.", "r²SCAN can give a metal moments that are too large, or that the real one lacks, and can choose the wrong order."], "caution": "The crystal's structure or ground state is in some doubt; see the notes after the results.", "values": {"mean_surface_energy_J_per_m2": 2.49, "work_function_eV": [2.98, 3.66], "mean_tensile_surface_stress_averaged_over_directions_N_per_m": 3.2, "outer_atoms_move_out_from_slab_middle_A": [{"Hf": -0.07}, {"Co": -0.14}], "moment_within_spheres_of_topmost_atoms_μB": [{"Co": 1.02}, {"Co": 1.86}], "their_moment_within_spheres_in_the_crystal_μB": [{"Co": 1.21}, {"Co": 1.21}]}, "structure": {"cell": {"a": 6.02}, "sites": [["Co", "8c", 0.25, 0.25, 0.25], ["Hf", "4a", 0, 0, 0], ["Ga", "4b", 0.5, 0.5, 0.5]], "relaxed_in": "r²SCAN", "starting_structure": "a calculated one from the Materials Project", "slab": {"atoms": 24, "thickness_A": 10.4, "surface_cell": {"a": 4.31, "b": 7.29, "gamma": 90.0}}}, "ground_state": {"method": "r²SCAN", "program": "dft", "energy_above_hull_meV_per_atom": 0, "magnetic_order": "antiferromagnetic"}, "notes_on_the_results": {"notes": ["The cut breaks 25.5 Co–Hf (2.61 Å), 19.1 Co–Co (2.94 to 3.05 Å), 19.1 Hf–Ga (2.94 to 3.05 Å) and 12.7 Co–Ga (2.61 Å) bonds per nm², for the two new faces together.", "Another cut of this face gives 2.56 J/m², as the mean of its two sides.", "Another cut of this face gives 2.65 J/m².", "The remaining notes are on the crystal's structure and ground state.", "In its magnetic order, a distortion strains the crystal by up to 2.4%, which is averaged out in the structure that is given."]}, "run_times": {"this_property": ["The learned potential PET-OMat, first guess at the structure, which DFT may not use (8 atoms): 7 s on 4 vCPUs (Intel Xeon).", "The learned potential PET-OMat, screening and relaxations of candidate slabs, 3 runs (at most 96 atoms): from 29 s (1 face) to 67 s (8 faces) on 16 vCPUs, summing to 2.2 min.", "r²SCAN relaxation in a fixed cell, 6 runs (spin-polarised, cell with vacuum): from 25 s (16 atoms, 81 k-points, 4 steps) to 3.5 min (32 atoms, 36 k-points, 8 steps) on 16 vCPUs (AMD EPYC), summing to 14 min.", "r²SCAN single point, 11 runs (spin-polarised): from 17 s (8 atoms, 2,028 k-points) to 5.9 min (48 atoms, 52 k-points, cell with vacuum) on 16 vCPUs (AMD EPYC), summing to 19 min.", "Together these used 9.5 vCPU-hours.", "These runs were for 6 cuts of its faces together."]}}